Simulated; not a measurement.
{"formula": "AgBiNiF6", "space_group": "P-31c", "property": "refractive index and optical absorption", "method": {"name": "r²SCAN+U by independent particles, moved to HSE06's gap, without excitons, local fields, phonons or spin–orbit coupling", "program": "dft", "known_error": "We have no test on magnets, and in our tests on 54 other crystals with direct gaps over 1.2 eV, it missed the refractive index measured below the gap by 3% on average."}, "notes": ["In a magnet one shift for all transitions is crude, and those within an ion's own shell, which colour many such crystals, are missing. If p, d or f levels of Bi form a band edge, spin–orbit coupling mixes them, which can brighten a weak or forbidden transition, though not one that parity forbids.", "Spin–orbit coupling, which is left out, narrows the band gap by an estimated 0.49 eV, and may move the onsets by as much.", "The onsets share the error of HSE06's gap. In our tests on 44 magnetic insulators of 3d metals, HSE06 missed the measured gap, mostly an edge of absorption, by 0.7 eV on average, and was usually too wide.", "Coordinates of k are in the reciprocal axes of the conventional cell.", "The remaining notes are on the crystal's structure and ground state.", "In our tests on five chlorides and bromides, the gap in r²SCAN with a U was up to 1.5 eV too narrow. We have tested no fluoride, whose gap may be several eV too narrow.", "With spin–orbit coupling a gap in r²SCAN+U is usually too narrow, so it needn't be nearer the real one than the gap without.", "r²SCAN+U can choose the wrong magnetic order, or give one to a crystal that really has none."], "caution": "The crystal's structure or ground state is in some doubt; see the notes after the results.", "values": {"refractive_index_at_long_wavelengths": 1.66, "electronic_permittivity": 2.77, "refractive_index_at_589_nm": 1.69, "refractive_index_at_589_nm_by_polarisation": {"across c": 1.71, "along c": 1.65}, "birefringence_at_long_wavelengths": 0.055, "birefringence_at_589_nm": 0.056, "abbe_number": 39, "onset_of_direct_absorption_at_1_per_μm_eV": 4.8, "onset_above_band_gap_eV": 0.28, "onset_of_direct_absorption_at_10_per_μm_eV": 5.27, "direct_absorption_at_589_nm_per_μm": 0, "efficiency_of_an_ideal_solar_cell_0.5_μm_thick_by_direct_absorption_percent": 0.0}, "structure": {"cell": {"a": 5.795, "c": 9.372}, "sites": [["Ag", "2b", 0, 0, 0], ["Bi", "2c", "1/3", "2/3", 0.25], ["Ni", "2d", "2/3", "1/3", 0.25], ["F", "12i", 0.0341, 0.381, 0.634]], "relaxed_in": "r²SCAN+U (U = 2.4 eV on Ni)", "starting_structure": "a calculated one from the Alexandria database"}, "ground_state": {"method": "r²SCAN+U", "program": "dft", "energy_above_hull_meV_per_atom": 99, "magnetic_order": "antiferromagnetic", "kind_of_order_is_decided_in_this_method": false}, "notes_on_the_results": {"notes": ["Every transition is moved up by 1.41 eV, which makes the least direct gap 4.62 eV, as in HSE06. The band gap in HSE06 is 4.52 eV, and without phonons nothing is absorbed between the two.", "The transition across r²SCAN+U's least direct gap, at a point near k = (0, 0, 0.04), is weak: its Kane energy 2|p|²/m is 0.02 eV, as a mean over polarisations (0.02 across c and 0.00 along c). That is summed over the 2 transitions within about 0.03 eV of the lowest. No transition at that point up to 3.0 eV higher has a mean Kane energy of 1 eV.", "The polarisations' onsets lie close together: their spread, from where one reaches 1 per μm to where all do, is 0.07 eV.", "Up to 12 eV, the mean ε₂, smoothed by 0.1 eV, has peaks of 2.2 at 7.0 eV, 2.5 at 8.3 eV and 3.1 at 9.2 eV.", "The remaining notes are on the crystal's structure and ground state.", "The magnetic order is undecided, since the lowest states are too close to rank with confidence.", "The gap depends on the order: in r²SCAN+U and on the same k-points, another state, with a net moment of 2.0 μB per formula unit, has a gap that is 0.06 eV narrower."]}, "run_times": {"this_property": ["HSE06 single point with band energies (18 atoms, 32 k-points, bands at 3 k-points, spin-polarised): 73 s on 16 vCPUs (AMD EPYC).", "r²SCAN+U single point with independent-particle optics (18 atoms, 196 k-points, 162 bands, k·p interpolation between the k-points, spin-polarised): 76 s on 16 vCPUs (AMD EPYC).", "r²SCAN+U single point with independent-particle optics (18 atoms, 196 k-points, 1 k-point for the optics, 40 empty bands, spin-polarised): 44 s on 16 vCPUs (AMD EPYC).", "Together these used 51 vCPU-minutes."]}}